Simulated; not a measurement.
{"formula": "Nb4VNi4P4", "space_group": "I4/m", "property": "relaxed structure and formation energy", "method": {"name": "r²SCAN", "program": "dft", "known_error": "On compounds other than oxides and halides in our tests, it missed measured formation enthalpies by 0.06 eV per atom and volumes by 1.6% on average. Its competing phases and elements may have used any of our builds. Put on one zero, their energies agreed within 0.13 meV per atom in nine of ten, but about one magnetic run in fifty ended in another state."}, "notes": ["A learned potential took the relaxation's first steps, and DFT finished it. No distortion of lower symmetry was looked for, except any that an order of spins or orbitals brings, so the crystal may be unstable against one.", "The hull is built from a list of measured and predicted phases of these elements, in the same method. Most of those were relaxed by a learned potential and then loosely by DFT, which in a few left the potential's cell as it was.", "In our tests the cohesive energies of 22 transition metals missed by 0.4 eV per atom on average, and a compound carries its elements' errors in proportion.", "The states at the Fermi level are averaged over about 0.1 eV.", "Our list of phases has no other structure of this formula, so none was compared."], "values": {"formation_energy_eV_per_atom": -0.92, "energy_above_hull_meV_per_atom": 0, "cohesive_energy_eV_per_atom": 5.73, "band_gap_eV": 0.0, "states_at_fermi_level_per_eV_per_atom": 0.45, "unenhanced_sommerfeld_coefficient_mJ_per_K2_per_mol_of_atoms": 1.07, "density_g_per_cm3": 7.7, "volume_Å3_per_atom": 12.96, "magnetic_order": "none", "dimensions_of_bonding": 3, "is_polar": false, "nearest_neighbours_Å": {"Ni–P": 2.21, "Nb–P": 2.54, "V–P": 2.57}, "neighbours": {"Nb": "5 P (2 at 2.54, 2 at 2.59 and 1 at 2.72 Å), 4 Ni (1 at 2.78, 2 at 2.81 and 1 at 2.85 Å), 2 V at 2.86 Å and 4 Nb (2 at 3.18 and 2 at 3.19 Å)", "V": "4 P at 2.57 Å and 8 Nb at 2.86 Å", "Ni": "3 P (2 at 2.21 and 1 at 2.24 Å), 5 Ni (4 at 2.61 and 1 at 2.72 Å) and 4 Nb (1 at 2.78, 2 at 2.81 and 1 at 2.85 Å)", "P": "3 Ni (2 at 2.21 and 1 at 2.24 Å), 5 Nb (2 at 2.54, 2 at 2.59 and 1 at 2.72 Å) and 1 V at 2.57 Å"}, "shortest_distances_of_other_pairs_Å": {"V–V": 3.51}, "lowest_mixture_of_other_formulas": [{"formula": "Nb5Ni4P4", "space_group": "I4/m", "share_of_atoms": 0.8, "formation_energy_eV_per_atom": -0.927, "structure_is_from": "the Materials Project"}, {"formula": "V5Ni4P4", "space_group": "I4/m", "share_of_atoms": 0.2, "formation_energy_eV_per_atom": -0.809, "structure_is_by_analogy": true}], "energy_above_that_mixture_meV_per_atom": -17}, "structure": {"cell": {"a": 9.793, "c": 3.514}, "sites": [["Nb", "8h", 0.308, 0.3725, 0], ["V", "2a", 0, 0, 0], ["Ni", "8h", 0.1098, 0.5851, 0], ["P", "8h", 0.0557, 0.2569, 0]], "relaxed_in": "r²SCAN", "before_relaxation": {"source": "a calculated one, made by putting other elements into a structure from the Materials Project or the Crystallography Open Database and relaxing it with the learned potential PET-OMat", "space_group": "I4/m", "cell": {"a": 9.834, "c": 3.548}, "sites": [["Nb", "8h", 0.3078, 0.373, 0], ["V", "2a", 0, 0, 0], ["Ni", "8h", 0.1089, 0.5852, 0], ["P", "8h", 0.0569, 0.2565, 0]]}}, "notes_on_the_results": {"notes": ["Through its 5 P, Nb shares edges with 6 Nb, 2 V and 4 Ni, and corners with 8 Nb (Nb–P–Nb 135 to 137°), 1 V and 7 Ni. Through its 4 P, V shares edges with 8 Nb, and corners with 4 Nb and 12 Ni. Through its 3 P, Ni shares edges with 4 Nb, and corners with 7 Nb, 3 V and 6 Ni (Ni–P–Ni 72 to 106°).", "The formation energy is relative to bcc Nb, bcc V, ferromagnetic fcc Ni and black P (measured enthalpies usually start from red P or else from white P, which lies higher).", "No lower state came from starting with parallel or opposed spins."]}, "run_times": {"relaxation_and_ground_state": ["The learned potential PET-OMat, first guess at the structure, which DFT may not use (13 atoms): 6 s on 4 vCPUs (Intel Xeon).", "r²SCAN single point, 10 runs: from 5 s (13 atoms, 192 k-points, light settings) to 2.1 min (26 atoms, 96 k-points, spin-polarised, light settings) on 4 vCPUs, summing to 5.2 min.", "r²SCAN relaxation (13 atoms, 324 k-points, 5 steps): 23 s on 4 vCPUs (AMD EPYC 9R45).", "r²SCAN single point with band energies (13 atoms, 324 k-points, bands at 180 k-points): 29 s on 4 vCPUs (AMD EPYC 9R45).", "Together these used 25 vCPU-minutes."]}}